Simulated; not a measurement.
{"formula": "K11LiMn4O16", "space_group": "I-42m", "property": "piezoelectric response", "method": {"name": "r²SCAN+U (U = 1.7 eV on Mn), from the Berry phases and stresses of strained cells, the Born charges and the vibrations at Γ, at 0 K", "program": "dft", "known_error": "In our tests of r²SCAN on three crystals like wurtzite, d₃₃ was 2 to 20% from the measured one, and a soft crystal's coefficients, or those whose electrons' and atoms' parts largely cancel, can be much further off; none of those tests was on a magnet."}, "notes": ["The remaining notes are on the crystal's structure and ground state.", "In our tests on oxides, the gap in r²SCAN with a U missed measured ones by 0.5 eV on average, and was about as often too wide as too narrow.", "r²SCAN+U can choose the wrong magnetic order, or give one to a crystal that really has none."], "caution": "The crystal's structure or ground state is in some doubt; see the notes after the results.", "values": {"largest_longitudinal_e_C_per_m2": null, "largest_longitudinal_d_pC_per_N": null, "largest_shear_d_pC_per_N": null, "size_of_hydrostatic_d_pC_per_N": null, "largest_longitudinal_g_mV_m_per_N": null, "largest_thickness_coupling_k2_percent": null, "largest_shear_thickness_coupling_k2_percent": null, "largest_clamped_film_e31f_C_per_m2": null, "largest_harvesting_figure_GPa": null, "e_C_per_m2": null, "d_pC_per_N": null}, "structure": {"cell": {"a": 7.876, "c": 17.187}, "sites": [["K", "2a", 0, 0, 0], ["K", "4c", 0, 0.5, 0], ["K", "4d", 0, 0.5, 0.25], ["K", "4e", 0, 0, 0.2123], ["K", "8i", 0.197, 0.197, 0.3776], ["Li", "2b", 0, 0, 0.5], ["Mn", "8i", 0.2415, 0.2415, 0.1254], ["O", "8i", 0.1428, 0.1428, 0.5612], ["O", "8i", 0.21, 0.21, 0.7189], ["O", "16j", 0.0315, 0.2769, 0.1129]], "relaxed_in": "r²SCAN+U (U = 1.7 eV on Mn)", "starting_structure": "a measured one from the Crystallography Open Database"}, "ground_state": {"method": "r²SCAN+U", "program": "dft", "energy_above_hull_meV_per_atom": 7, "magnetic_order": "antiferromagnetic", "kind_of_order_is_decided_in_this_method": false}, "notes_on_the_results": {"notes": ["No reliable coefficients were found. A vibration at Γ is imaginary, at 30i cm⁻¹, so in r²SCAN+U the crystal would distort, unless zero-point motion or heat holds it. The response to a strain is given only at a minimum. That vibration's kinetic energy is 69% O and 24% K. Moving the atoms along the vibration at 30i cm⁻¹ would lower the space group to Cm or C2, or further, depending on how its components are combined.", "The remaining notes are on the crystal's structure and ground state.", "The magnetic order is undecided, since the lowest states are too close to rank with confidence.", "The gap depends on the order: in r²SCAN+U and on the same k-points, another state, with a net moment of 4.0 μB per formula unit, has a gap that is 0.13 eV narrower."]}, "run_times": {"this_property": ["r²SCAN+U finite-difference Γ-point phonons with their ground state (32 atoms, 32 k-points, spin-polarised): 59 min on 16 vCPUs (Intel Xeon).", "r²SCAN+U single point with Berry-phase polarisation, 51 runs (32 atoms, 4×4×4 k-mesh, spin-polarised): 41 s to 2.0 min each on 16 vCPUs, summing to 70 min.", "HSE06 single point (32 atoms, 9 k-points, spin-polarised): 8.4 min on 16 vCPUs (Intel Xeon).", "HSE06 DFPT permittivity and Born charges with their ground state (32 atoms, 9 k-points, further k-points of its own for the field's response, spin-polarised): 14 min on 32 vCPUs (Intel Xeon).", "Together these used 44 vCPU-hours."]}}